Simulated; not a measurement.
{"formula": "Ba8NiAg2", "space_group": "C2/m", "property": "plasma frequency and Fermi velocity", "method": {"name": "r²SCAN+rVV10", "program": "The DFT code and BoltzTraP2 26.3.1", "known_error": "In our tests on 28 metals, its plasma frequencies missed the measured ones by 13% in the median and were mostly too high, most of all in the magnets Fe and FeSn, at 1.7 and 2.6 times the measured."}, "notes": ["BoltzTraP2 interpolated the bands from 889 irreducible k-points. The sums over the Fermi surface are at 300 K, without spin–orbit coupling. The plasma frequency is Drude's, unscreened. All electrons are taken to have one mean free path λ, which isn't calculated. Correlations that make electrons heavier are left out.", "These are the figures of the magnetic order that is given, and can change much with that order.", "The remaining notes are on the crystal's structure and ground state.", "r²SCAN+rVV10 can give a metal moments that are too large, or that the real one lacks, and can choose the wrong order."], "caution": "The crystal's structure or ground state is in some doubt; see the notes after the results.", "structure": {"cell": {"a": 15.22, "b": 8.368, "c": 8.531, "beta": 91.14}, "sites": [["Ba", "4i", 0.1995, 0, 0.8969], ["Ba", "4i", 0.2951, 0, 0.4032], ["Ba", "8j", 0.0381, 0.2467, 0.2412], ["Ni", "2a", 0, 0, 0], ["Ag", "4i", 0.0917, 0, 0.5452]], "relaxed_in": "r²SCAN+rVV10", "starting_structure": "a calculated one from the Alexandria database"}, "values": {"plasma_frequency_eV": 1.33, "rms_fermi_velocity_1e5_m_per_s": 2.24, "resistivity_times_mean_free_path_1e-16_ohm_m2": 67.2, "lowest_plasma_frequency_eV": 1.27, "highest_plasma_frequency_eV": 1.36, "resistivity_times_mean_free_path_along_best_axis_1e-16_ohm_m2": 63.9, "resistivity_times_mean_free_path_along_worst_axis_1e-16_ohm_m2": 70.7, "spin_polarisation_of_current_percent": -28}, "ground_state": {"method": "r²SCAN+rVV10", "program": "dft", "energy_above_hull_meV_per_atom": 51, "magnetic_order": "ferromagnetic", "kind_of_order_is_decided_in_this_method": false}, "notes_on_the_results": {"notes": ["The plasma frequency is 1.27 eV at 24° from [10−1] and 1.36 across that direction, with a root mean square of 1.33.", "The resistivity times λ is 63.9 × 10⁻¹⁶ Ω m² along b, 67.2 at 8° from [101] and 70.7 at 23° from [10−1], with a harmonic mean of 67.2.", "The mean plasma frequency is 0.80 eV for the majority spin and 1.06 eV for the minority spin, which add in squares. In these sums the two spins have 0.25 and 0.42 states per eV and atom, with root-mean-square velocities of 2.20 and 2.26 × 10⁵ m/s. With one relaxation time, the current's spin polarisation is 28%, in favour of the minority spin.", "The remaining notes are on the crystal's structure and ground state.", "The magnetic order is undecided, since no order with opposed spins was tried."]}, "run_times": {"this_property": ["r²SCAN+rVV10 single point with band energies, 8 runs (11 atoms, 180 k-points, spin-polarised): from 90 s (bands at 46 k-points) to 2.5 min (bands at 320 k-points) on 16 vCPUs (AMD EPYC), summing to 16 min.", "BoltzTraP2, band interpolation and Boltzmann transport, 4 runs (11 atoms, 15 bands): from 3 s (46 irreducible k-points) to 5 s (889 irreducible k-points) on 4 vCPUs (Intel Xeon), summing to 14 s.", "Together these used 4.2 vCPU-hours."]}}